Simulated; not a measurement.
{"formula": "CsMnInCl6", "space_group": "P312", "property": "band gap", "method": {"name": "HSE06, without phonons or spin–orbit coupling", "program": "dft"}, "notes": ["The least direct gap is taken within one spin.", "HSE06's band edges were sought on its k-mesh, at points where the ground state's bands lie at or near their edges, and where its own levels pointed to a narrower gap. So a place that symmetry doesn't fix is usually taken from those bands, and is only rough.", "Excitations within a partly filled d shell can absorb light far below this gap.", "HSE06 with spin–orbit coupling isn't set up here for magnets.", "Spin–orbit coupling, which is left out, may change this gap.", "Coordinates of k are in the reciprocal axes of the conventional cell.", "The remaining notes are on the crystal's structure and ground state.", "r²SCAN+U+rVV10 can choose the wrong magnetic order, or give one to a crystal that really has none."], "caution": "The crystal's structure or ground state is in some doubt; see the notes after the results.", "values": {"band_gap_eV": 4.17, "gap_type": "between opposite spins", "valence_top_at": "near k = (0.33, 0.33, 0.24)", "conduction_bottom_at": "Γ", "least_direct_gap_eV": 4.33, "least_direct_gap_at": "Γ", "band_gap_with_spin_orbit_eV": null, "sizes_of_the_largest_moments_within_atomic_spheres_μB": {"Mn": 4.5}}, "structure": {"cell": {"a": 6.547, "c": 7.763}, "sites": [["Cs", "1a", 0, 0, 0], ["Mn", "1d", "1/3", "2/3", 0.5], ["In", "1f", "2/3", "1/3", 0.5], ["Cl", "6l", -0.0014, 0.3679, 0.687]], "relaxed_in": "r²SCAN+U+rVV10 (U = 1.7 eV on Mn)", "starting_structure": "a calculated one from the Alexandria database"}, "ground_state": {"method": "r²SCAN+U+rVV10", "program": "dft", "energy_above_hull_meV_per_atom": 28, "band_gap_eV": 3.39, "magnetic_order": "ferromagnetic", "kind_of_order_is_decided_in_this_method": false}, "notes_on_the_results": {"notes": ["The valence top is in the majority spin, and the conduction bottom in the other.", "The remaining notes are on the crystal's structure and ground state.", "The magnetic order is undecided, since the lowest states are too close to rank with confidence.", "The gap depends on the order: in r²SCAN+U+rVV10 and on the same k-points, another state, with opposed spins and no net moment, has a gap that is 0.10 eV wider."], "on_the_method": {"known_error": "We have no test on such salts of divalent manganese, and in our tests on ten ionic halides without moments, to which it gave 4 to 6 eV, HSE06 was 1.1 to 2.6 eV narrower than the measured band gap."}}, "run_times": {"this_property": ["HSE06 single point with band energies (9 atoms, 3×3×3 k-mesh, bands at 5 k-points, spin-polarised): 56 s on 16 vCPUs (Intel Xeon)."]}}